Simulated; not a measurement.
{"film": "amorphous In–Ga–Zn oxide (In:Ga:Zn = 4:1:1)", "defect": "one F in place of an O", "series": "F atoms in place of O in amorphous In–Ga–Zn oxide (In:Ga:Zn = 4:1:1), from site to site", "method": "Plane-wave PAW DFT in our DFT code, at the one k-point (¼, ¼, ¼) and at the film's own fixed lattice. r²SCAN found the structures, with the middle of a smooth cutoff at 330 eV in the searches and then at 540 eV. HSE06, DD-PBE0 and HISS are single points at those structures, at 510 eV. DD-PBE0 has 1/ε∞ = 0.257 of exact exchange, by the film's calculated ε∞, and HISS is a double range-separated hybrid. An even number of electrons was relaxed without spin, and then tested for a lower magnetic state in r²SCAN, but not in the hybrids. \"HSE06, relaxed\" is no single point, but has each structure converged again in HSE06. At each charge DFT relaxed starting structures about the site. Where a first round of those gave a form of the wanted sort, with an even number of electrons, a learned potential proposed more. The lowest form of that sort was taken, which needn't be the lowest in the cell. Where hops were searched, it then settled, step by step, into any lower minimum that it reaches with its charge kept, either over less than 0.2 eV or, if that minimum is no hop away, by a way no higher than its lowest hop. The film wasn't annealed about it. At +1 it's the ion F⁻ at the chosen O's site, or within 2.5 Å of it. At −1, r²SCAN searched for a form that traps two further electrons on metals, of which one lies within 4.2 Å of that site or of the ion. Where there is none, or the level (+1/−1) lies over the conduction edge, it's a shallow donor as far as this search shows, and any such trap is at most metastable. Its starts had the ion at or beside its site, so that form and level are for an ion that has had no time to diffuse away. Parting into a neutral vacancy and a distant ion is often lower, and is estimated apart, where both were calculated. That adds the vacancy's formation energy to that of the added ion that is its cell's lowest in r²SCAN, with no interaction or barrier. Charge 0 wasn't searched, since all three traps of one electron that we tested gave it to the band in a larger cell. A formation energy has the Fermi level at the same method's conduction edge, counts F from ½F₂ and O from ½O₂ at rest, and has Kumagai and Oba's correction for a charge's images. A level (q/q′) is the Fermi level at which those charges' lowest forms tie. Unless they say otherwise, levels are counted from the same method's conduction edge in the perfect cell, with its atoms at rest, so a positive one is in the band. The valence edge is that cell's highest filled level, and a level under it means that the holes would rather be in the band. Two charges' forms may lie at different places, and what is calculated from both then includes the energy of that move. The edges are from a 2×2×2 mesh through Γ. Electrons that spread over more than a quarter of the atoms are the band's, and give no value. Atoms' charges and spins, lengths and harmonic wavenumbers are r²SCAN's, the last with all but the defect's own atoms held. A free energy adds the ideal gases, those atoms' modes and an O₂'s spin states, less the chosen O's three modes for each O of the film that those atoms include or replace, and no other change in the film's vibrations or edges. To see whether the glass itself had relaxed, each of r²SCAN's forms was undone and relaxed, which can miss a gain. A form one hop away wasn't, and may include one. It's the end of a hop that was recorded, and others may end lower. In, Ga and Zn count as bonded to O, F or N within 2.65, 2.35 and 2.5 Å, and to Cl within 0.35 more. Two anions are bonded within 2.1 Å, or 2.3 with Cl. A metal's count of O leaves out an added O₂. Its bond to O is broken or made if it passes that length by 0.15 Å on both sides. Coordinates are in Å from the middle of the defect's anions, or from the O that has most of a lone hole, as are a form's distances to the chosen site and to other forms. The film's change leaves out any atom that is added or taken out, with its bonds.", "film's_making": "The film is modelled by 7 cubic, periodic and stoichiometric cells of 174 atoms, with no surface and no hydrogen of their own. A learned potential cooled each from a melt, at 10 K/ps from 1,900 to 700 K, at no pressure. 1 more of this film's cells was dropped for beginning to crystallise. r²SCAN relaxed the cells to zero pressure, though a cube keeps a shear stress of about 1 GPa, and aged them: it put a vacancy (neutral, and +2) or a proton at each O, or a hydride beside each metal atom, relaxed, undid that and relaxed again, and kept any form that was over 0.04 eV lower with no O–O or metal–metal bond. A wider search can still find lower ones. A sputtered or ALD film isn't made so, and its structure may differ.", "known_errors": "At 30 sites of ten such defects in three compositions, r²SCAN's search was repeated with up to twice the starts and other random shakes. Of their 55 forms, 51 kept their energy within 0.05 eV. The other four differed by 0.3 to 0.5 eV (20 to 35% of r²SCAN's mean gap), two each way, so a search can miss a lower form. The two that fell were among the five traps beside F or Cl, so the level (+1/−1) may well be too high, there by 0.15 eV. In cells four times as large, relaxed again in r²SCAN at the lower cutoff and with no new search, 55 formation energies moved by 0.13 eV, and 39 levels by 0.12 (root mean squares; both about 9% of that gap). Those of charged added O, of two holes and of two trapped electrons moved by up to 0.5. At the same structures, 16 r²SCAN levels differed in VASP by 0.04 eV, and 47 formation energies by 0.08 (root mean squares; 3 and 6% of that gap). From each method's conduction edge, 27 two-electron levels of added O, and of N, F or Cl in an O's place, lay on average 0.60 eV higher in r²SCAN than in the RPA with G₀W₀'s edge, and 0.42 higher in HSE06 (20 and 14% of G₀W₀'s gap). DD-PBE0's and HISS's differed from the RPA's by 2 and 4% of it (root mean squares).", "lab_check": "No energy or level of this defect in an amorphous film was compared with a measurement, so those and their trends with composition are unchecked. In crystals, the enthalpies of making ZnF₂ and GaF₃ from their metals' oxides and F₂, with O₂ given off, were compared with measured ones, at 298 K and with r²SCAN's harmonic modes. HSE06's were 2.5% off (0.05 eV for each F; a root mean square), within our bar of 0.2 eV, r²SCAN's and DD-PBE0's 3%, and HISS's 6%. In crystalline In₂O₃ and ZnO, r²SCAN's search found no form that traps further electrons. That agrees with measured films of In₂O₃ and (Mg,Zn)O, in which F is a shallow donor, though most of their F gives no carrier. HSE06's gap of amorphous InGaZnO₄ is 21% under measured ones, and DD-PBE0's and HISS's are 8 to 9% over.", "cell": {"atoms": "In48 Ga12 Zn12 O102", "side_Å": 13.17, "film's_density_g/cm³": 6.37}, "site": "cell 5, site 103 (In3), an O that was chosen at random, apart from its cell's others", "that_O_in_the_perfect_film": {"its_metals_(and_how_many_O_each_has)": "In at 2.11 Å (5 O), In at 2.11 Å (5 O), In at 2.11 Å (6 O)", "Bader_charge_e": -1.3, "electron's_potential_energy_over_the_mean_at_O_eV": 0.08, "atoms_within_3.5_Å_of_it_xyz": "O 0.00 0.00 0.00; In 0.45 2.00 -0.49; In 0.13 -1.46 -1.52; In -1.48 -0.88 1.22; In 2.72 -0.18 0.54; O -0.79 -2.69 0.02; O 2.02 1.76 0.88; O 2.32 -1.11 -1.31; O -1.36 -0.64 -2.65; O -1.13 2.05 -2.03; O -3.16 0.14 0.15; O -1.93 0.77 2.54; O 2.22 -1.97 1.54; O -0.42 -1.81 2.85; In -2.77 0.75 -1.83; O -0.96 3.25 0.47; O 1.64 1.99 -2.25"}, "cell's_gap_eV": {"r²SCAN": 1.22, "HSE06": 2.22, "DD-PBE0": 2.98, "HISS": 3.11, "HSE06, relaxed": 2.3}, "calculated_static_permittivity_in_the_correction": 14.0, "charges": [{"charge": "+1", "starting_structures": "24", "it_is": "a fluoride ion", "its_anions": [{"atom": "F", "its_metals_(and_how_many_O_each_has)": "In at 2.21 Å (5 O), In at 2.24 Å (4 O), In at 2.27 Å (4 O)", "Bader_charge_e": -0.81}], "from_the_chosen_site_Å": 0.22, "film's_change": {"furthest_move": "In by 0.22 Å"}, "atoms_within_3.5_Å_xyz": "F 0.00 0.00 0.00; In -1.42 -1.08 1.31; In 0.68 2.08 -0.49; In 0.30 -1.63 -1.55; O 2.07 1.55 0.96; O -0.59 -2.70 0.08; O -0.93 1.93 -1.95; O -1.19 -0.74 -2.56; O 2.39 -1.19 -1.22; O -2.98 -0.04 0.19; In 3.02 -0.29 0.61; O -1.77 0.63 2.58; In -2.61 0.66 -1.78; O -0.78 3.15 0.54; O 1.84 1.91 -2.20; O -0.25 -1.91 2.89", "its_own_atoms'_wavenumbers_cm⁻¹": [370, 275, 190], "formation_energy_eV": {"r²SCAN": -1.33, "HSE06": -1.15, "DD-PBE0": -0.82, "HISS": -0.8, "HSE06, relaxed": -1.1}, "of_which_the_images'_correction_in_r²SCAN_eV": 0.12, "to_add_for_a_free_energy_eV": {"against": "1 bar of F₂ and 0.2 bar of O₂", "100 °C": -0.06, "400 °C": -0.11}}, {"charge": "−1", "starting_structures": "35, of which 32 shared their charge with a band, or had no bond to hold it", "it_is": "a fluoride ion, with two electrons trapped near it", "its_anions": [{"atom": "F", "its_metals_(and_how_many_O_each_has)": "In at 2.21 Å (5 O), In at 2.26 Å (4 O), In at 2.35 Å (4 O)", "Bader_charge_e": -0.81}], "trapped_electrons": {"of_the_highest_filled_level": "In with 4 O has 17% (and gains 0.57 e), In with 5 O has 10% (and gains 0.33 e)", "closest_of_those_metals": "In–In at 3.07 Å, against 3.26 in the perfect film"}, "from_the_chosen_site_Å": 0.1, "film's_change": {"furthest_move": "O by 1.26 Å", "move_over_0.5_Å": "2 O", "bonds_broken": "3 In–O and 1 Ga–O", "bonds_made": "1 In–O and 1 Zn–O"}, "atoms_within_3.5_Å_xyz": "F 0.00 0.00 0.00; In -1.59 -0.93 1.21; In 0.11 -1.61 -1.58; In 0.67 2.19 -0.51; O -0.80 -2.67 0.02; O -1.01 1.90 -1.85; O 2.22 -1.20 -1.31; O 2.22 1.61 0.85; In 2.85 -0.32 0.54; O -1.34 -0.77 -2.69; O -3.11 0.02 -0.01; O -0.19 3.02 1.13; O -1.94 0.76 2.50; O -0.45 -1.83 2.82; O 2.21 -2.07 1.52; O 1.73 1.93 -2.28; In -2.79 0.62 -2.02", "its_own_atoms'_wavenumbers_cm⁻¹": [331, 276, 190], "trapped_electrons'_Kohn–Sham_level_from_the_conduction_edge_eV": {"r²SCAN": 0.31, "HSE06": 0.0, "DD-PBE0": -0.63, "HISS": -0.26, "HSE06, relaxed": -0.37}, "formation_energy_eV": {"r²SCAN": 0.79, "HSE06": 0.76, "DD-PBE0": 0.47, "HISS": 0.67, "HSE06, relaxed": 0.68}, "of_which_the_images'_correction_in_r²SCAN_eV": 0.06, "to_add_for_a_free_energy_eV": {"against": "1 bar of F₂ and 0.2 bar of O₂", "100 °C": -0.06}}], "between_the_charges'_forms_in_r²SCAN_Å": {"+1 and −1": 0.2}, "levels_from_the_conduction_edge_eV": {"(+1/−1)": {"r²SCAN": 1.06, "HSE06": 0.95, "DD-PBE0": 0.65, "HISS": 0.74, "HSE06, relaxed": 0.89}}, "stablest_of_these_charges_at_the_conduction_edge,_before_any_hop": {"r²SCAN": "+1", "HSE06": "+1", "DD-PBE0": "+1", "HISS": "+1", "HSE06, relaxed": "+1"}, "those_methods_agree_on_it": true, "notes": ["At charge −1, in r²SCAN, HSE06 and HISS, the highest filled level lies over the conduction edge or within 0.3 eV of it, so in a larger cell the band may take its electrons.", "In r²SCAN, HSE06, DD-PBE0, HISS and relaxed HSE06 it's a shallow donor here, unless the ion can leave its site behind, and this form at −1 is at most metastable."], "note_on_the_runs": "A run of rough relaxations has up to four, with the time of all and the steps of the longest.", "run_times": ["rough r²SCAN relaxations of a search, in our DFT code, 21 runs (174 atoms): 75 to 1,619 s each on 4 vCPUs (AMD EPYC, Intel Xeon).", "relaxations with a learned potential, and not DFT (174 atoms): 8 s on one shared H100.", "r²SCAN relaxation and single point, in our DFT code, 2 runs (174 atoms): 257 to 414 s each on 8 vCPUs (AMD EPYC).", "single points in HSE06, DD-PBE0, HISS, with the search for lower states, in our DFT code, 2 runs (174 atoms): 45 to 63 s each on one H100.", "HSE06 relaxation and single point, in our DFT code, 2 runs (174 atoms): 22 to 24 s each on one H100.", "r²SCAN force constants by finite differences, in our DFT code, 3 runs (174 atoms): 235 to 360 s each on 8 vCPUs (AMD EPYC, Intel Xeon).", "the molecule F₂ in each method, with its modes, in our DFT code (2 atoms): 210 s on 8 vCPUs (Intel Xeon).", "the molecule O₂ in each method, in our DFT code (2 atoms): 58 s on one H200.", "rough r²SCAN relaxations of a search, in our DFT code (174 atoms): 53 s on 8 vCPUs (AMD EPYC).", "r²SCAN relaxation and single point, in our DFT code (174 atoms): 18 s on one H200.", "single points in HSE06, DD-PBE0, HISS, with the search for lower states, in our DFT code (174 atoms): 40 s on one H200.", "HSE06 relaxation and single point, in our DFT code (174 atoms): 23 s on one H200.", "single points in r²SCAN, HSE06, DD-PBE0, HISS, with the search for lower states, in our DFT code (174 atoms): 136 s on one H200.", "single points in HSE06, with the search for lower states, in our DFT code (174 atoms): 39 s on one H200."]}